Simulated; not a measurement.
{"formula": "AgPO2F2", "space_group": "C2/c", "property": "point defect", "of": {"defect": "O vacancy", "site": ["O", "8f", 0.1351, 0.0383, 0.4774]}, "method": {"name": "r²SCAN supercell at one k-point, searched from several starting structures in PBEsol, corrected for its size, and set against HSE06's band edges", "program": "VASP 6.6.1, with our DFT code for the band edges and the permittivity, and pydefect 0.10.1 for the correction", "known_error": "Seven anion vacancies' levels were 0.6 eV from measured ones on average; formation energies were 0.5 eV off for Schottky and Frenkel pairs, nearly all in halides, and a like calculation of neutral oxygen vacancies was 0.8 eV off."}, "notes": ["The remaining notes are on the crystal's structure and ground state.", "r²SCAN puts Cu's and Ag's filled d levels too high, so such a compound's gap is typically 0.8 to 1.5 eV too narrow, and can close."], "caution": "Some of these results are doubtful; see the notes after them.", "structure": {"cell": {"a": 11.615, "b": 24.221, "c": 5.985, "beta": 116.49}, "sites": [["Ag", "8f", 0.0715, 0.0585, 0.0291], ["Ag", "8f", 0.1634, 0.1875, 0.8926], ["P", "4e", 0, 0.1882, 0.25], ["P", "4e", 0, 0.6851, 0.25], ["P", "8f", 0.241, 0.0686, 0.687], ["O", "8f", 0.0034, 0.1574, 0.0375], ["O", "8f", 0.123, 0.2838, 0.8693], ["O", "8f", 0.1351, 0.0383, 0.4774], ["O", "8f", 0.2202, 0.0899, 0.8991], ["F", "8f", 0.0065, 0.3565, 0.559], ["F", "8f", 0.1136, 0.2297, 0.355], ["F", "8f", 0.1367, 0.4673, 0.2137], ["F", "8f", 0.2163, 0.3831, 0.4291]], "relaxed_in": "r²SCAN", "starting_structure": "a calculated one from the Materials Project"}, "values": {"stable_charges": null, "transition_levels": null, "formation_energy_with_fermi_level_at_valence_band_top_eV": null, "formation_energy_with_fermi_level_in_mid_gap_eV": null}, "ground_state": {"method": "r²SCAN", "program": "our DFT code", "energy_above_hull_meV_per_atom": 0, "magnetic_order": "none"}, "notes_on_the_results": {"notes": ["Charges from +2 to −2 were calculated, in a supercell of 96 atoms whose images lie 11.6 Å apart. There, at one mean-value k-point, away from Γ, VASP relaxed ten defect structures with PBEsol, and then, with r²SCAN, the best at each charge that the defect held. A relaxation stops, often at its first step in the second functional, once it is predicted to gain under 4 meV more in the first or 8 meV in the second, and that gain is counted. One that runs out of steps may have up to 50 meV left. The size correction (after Kumagai and Oba) uses a static permittivity taken as 3.7 to 5.1 by axis. In our DFT code's perturbation theory with r²SCAN a polar vibration is too near zero in frequency to fix the permittivity, and that vibration is taken as real and very soft. Of three sites it is on the one that is lowest at a charge of +2, by 0.03 and 0.17 eV in PBEsol. Its other charges were started only there, and on another site its levels may differ. Of the four sites that O has, only three were calculated.", "The band edges are HSE06's, by our DFT code, 3.6 eV apart. Aligned by the mean electrostatic potential, HSE06's valence-band top lies 0.97 eV below r²SCAN's, and its conduction-band bottom 0.44 eV above r²SCAN's, whose gap is 2.17 eV with the supercell's settings. Unless it is said below, a deep level stays put while those edges move, so its depth changes by that edge's shift.", "The defect's levels aren't settled, since at a charge of −1 and −2 the whole cell rearranged. Started from the same rearrangement, the perfect supercell gains nothing that matters in PBEsol, so the rearrangement is the defect's own, and reaches too far for this cell.", "The study goes on without counting those runs of the defect, so none of the numbers below is settled. That leaves no calculated state at a charge of −1 and −2, though one there may be stable. It may lie far lower, so any formation energy below may be far too high, and any charge beyond those that were calculated is a guess. The states that are counted give no level in the gap.", "At a charge of 0, its nearest P (at first 1.50 Å away) moves about 0.3 Å inwards.", "Formation energy, not settled: 1.36 eV with the Fermi level in mid-gap (1.36 eV at the valence-band top and 1.36 eV at the conduction-band bottom), under the conditions of growth that favour the defect most, with a chemical potential, counted from the element at 0 K, of −2.13 eV for O, in equilibrium with elemental Ag, solid AgPO₃ from the Materials Project and solid POF₃ from Alexandria. Under the conditions that favour it least, it costs 1.03 eV more.", "At a charge of −2 at least one starting structure didn't settle, or rearranged the whole cell, and is left out.", "These further numbers aren't settled. States at a charge of −1 and −2 aren't counted, since the whole cell rearranged. If they are counted, then by r²SCAN's own states, at 0, −1 and −2, (0/−2) lies 1.03 eV below the conduction-band bottom, and the uncounted state at a charge of −1 misses being stable by 0.27 eV."]}, "run_times": {"this_property": ["Our DFT code, r²SCAN single point (48 atoms, 12 k-points): 37 s on 4 vCPUs (AMD EPYC).", "Our DFT code, HSE06 single point with band energies (48 atoms, 12 k-points, bands at 1 k-point): 4.2 min on 32 vCPUs (AMD EPYC).", "Our DFT code, r²SCAN single point with band energies (48 atoms, 36 k-points, bands at 4 k-points): 21 s on 16 vCPUs (AMD EPYC).", "Our DFT code, r²SCAN DFPT Γ-point phonons, permittivity and Born charges with their ground state (48 atoms, 24 k-points, further k-points of its own for the field's response): 7.3 min on 16 vCPUs (AMD EPYC).", "pydefect, finite-size charge corrections, 13 runs: 2 to 3 s each on 4 vCPUs, summing to 28 s.", "Its runs, timed or not, include those on the perfect crystal, and any on an element, but not those behind its hull of competing phases."]}}